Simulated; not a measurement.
{"formula": "Cu2HgSiTe4", "space_group": "I-42m", "property": "point defect", "of": {"defect": "Hg on Cu's site"}, "method": {"name": "r²SCAN+rVV10 supercell at one k-point, searched from several starting structures in PBEsol, corrected for its size, and set against HSE06's band edges, with the energies of the states that are stable or nearly so from a larger supercell of 128 atoms", "program": "VASP 6.6.1, with our DFT code for the band edges and the permittivity, and pydefect 0.10.1 for the correction", "known_error": "This sort of defect wasn't checked systematically, but donors' levels deeper than 0.1 eV were 0.4 eV from measured ones on average, and anion vacancies' 0.6 eV; formation energies were 0.5 eV off for Schottky and Frenkel pairs, nearly all in halides, and a like calculation of neutral oxygen vacancies was 0.8 eV off; those tests had no larger supercell."}, "notes": ["Charges from +1 to −1 were calculated, in a supercell of 48 atoms whose images lie 11.3 Å apart. There, at one mean-value k-point, away from Γ, VASP relaxed seven defect structures with PBEsol, and then, with r²SCAN+rVV10, the best at each charge that the defect held. A relaxation stops, often at its first step in the second functional, once it is predicted to gain under 4 meV more in the first or 8 meV in the second, and that gain is counted. One that runs out of steps may have up to 50 meV left. The size correction (after Kumagai and Oba) uses a static permittivity of 13.5 to 16.0 by axis, from our DFT code's perturbation theory with r²SCAN. That functional gives this crystal a direct gap of only 0.36 eV, so the permittivity is a rough one, from a coarse k-mesh that avoids the points of high symmetry.", "Only the nearest neighbours are listed, so longer bonds may be left out.", "The remaining notes are on the crystal's structure and ground state.", "The ground state's two gaps alone don't show whether spin–orbit coupling has inverted the bands.", "r²SCAN+rVV10 puts Cu's and Ag's filled d levels too high, so such a compound's gap is typically 0.6 to 1.1 eV too narrow, and can close.", "With spin–orbit coupling a gap in r²SCAN+rVV10 is usually too narrow, unless the bands are inverted, so it needn't be nearer the real one than the gap without."], "caution": "Some of these results are doubtful; see the notes after them.", "values": {"host_band_gap_eV": 0.84, "stable_charges": [1, 0], "transition_levels": [{"charges": "+1/0", "above_valence_band_eV": 0.84, "below_conduction_band_eV": 0.01, "kind": "shallow donor"}], "formation_energy_with_fermi_level_at_valence_band_top_eV": {"+1": 0.07, "0": 0.91}, "formation_energy_with_fermi_level_in_mid_gap_eV": 0.5, "growth_for_these_energies": {"favours_the_defect": "most", "chemical_potentials_from_elements_at_0_K_eV": {"Hg": -0.18, "Cu": -0.08}, "in_equilibrium_with": ["solid Cu₄Si from our own calculations", "solid HgTe from the Materials Project", "solid Hg₂SiTe₄ (structure by analogy)"]}, "opposite_growth": {"chemical_potentials_from_elements_at_0_K_eV": {"Hg": -0.18, "Cu": -0.08}, "in_equilibrium_with": ["solid Cu₃SiTe₄ from Alexandria"], "adds_to_formation_energy_eV": 0.01}}, "structure": {"cell": {"a": 6.116, "c": 11.78}, "sites": [["Cu", "4d", 0, 0.5, 0.25], ["Hg", "2a", 0, 0, 0], ["Si", "2b", 0, 0, 0.5], ["Te", "8i", 0.2295, 0.2295, 0.3646]], "relaxed_in": "r²SCAN+rVV10", "starting_structure": "a calculated one from the Materials Project"}, "ground_state": {"method": "r²SCAN+rVV10", "program": "our DFT code", "energy_above_hull_meV_per_atom": 0, "magnetic_order": "none"}, "notes_on_the_results": {"notes": ["Aligned by the mean electrostatic potential, HSE06's valence-band top lies 0.41 eV below r²SCAN+rVV10's, and its conduction-band bottom 0.14 eV above r²SCAN+rVV10's, whose gap is 0.30 eV with the supercell's settings. These values leave out spin–orbit coupling, which narrows the ground state's gap by 0.16 eV. Unless it is said below, a deep level stays put while those edges move, so its depth changes by that edge's shift.", "With r²SCAN+rVV10, VASP also relaxed the states that are stable or nearly so in a larger supercell, of 128 atoms whose images lie 17.0 Å apart, and corrected them likewise. That changed their energies by +0.01 eV at +1. The results include those changes, while the structures and any other state's energy are the first cell's. Counting from the valence-band top, the first cell alone gave (+1/0) shallow, under 0.01 eV from the conduction-band bottom by a hydrogen-like model.", "The level (+1/0) is shallow: no deeper state of its electron was found by a search that began in PBEsol, and a hydrogen-like model with a calculated band mass of 0.16 free-electron masses binds it by under 0.01 eV.", "At a charge of +1, it has 4 Te at 2.79 Å, where Cu had 4 Te at 2.56 Å.", "At a charge of −1 the extra electrons spread widely from each of the search's usual starting structures that settled in PBEsol, whose conduction band lies too low. So two distorted starting structures were relaxed again at a k-point where that band lies 0.42 eV higher. None gave a settled structure with those electrons localised in the gap. A DX centre isn't ruled out."]}, "run_times": {"this_property": ["Our DFT code, r²SCAN single point, 2 runs (8 atoms): 7 s (75 k-points) and 16 s (200 k-points) on 4 vCPUs (AMD EPYC).", "Our DFT code, r²SCAN single point with band energies, 4 runs (8 atoms, 5×5×5 k-mesh): from 11 s (bands at 3 k-points) to 19 s (bands at 70 k-points) on 4 vCPUs (AMD EPYC), summing to 55 s.", "Our DFT code, HSE06 single point with band energies (8 atoms, 75 k-points, bands at 2 k-points): 59 s on 16 vCPUs (AMD EPYC).", "Our DFT code, HSE06 single point (8 atoms, 75 k-points): 40 s on 16 vCPUs (AMD EPYC).", "Our DFT code, r²SCAN DFPT permittivity and Born charges with their ground state (8 atoms, 75 k-points): 3.9 min on 16 vCPUs (AMD EPYC).", "Our DFT code, r²SCAN DFPT Γ-point phonons with their ground state (8 atoms, 75 k-points): 12 min on 16 vCPUs (AMD EPYC).", "pydefect, finite-size charge corrections, 7 runs: 2 to 3 s each on 4 vCPUs (AMD EPYC), summing to 20 s.", "Its runs, timed or not, include those on the perfect crystal, and any on an element, but not those behind its hull of competing phases."]}}